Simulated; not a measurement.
{"formula": "TlTiO(PO4)", "space_group": "Pna2_1", "property": "the electronic and static permittivities, Born charges and optical vibrations at Γ", "method": {"name": "the dielectric response, starting from the crystal as relaxed in revPBE+D3", "program": "our DFT code", "run_in": "revPBE+D3", "as_run": ["Our DFT code calculated the response to a field and the vibrations at Γ by perturbation theory in revPBE+D3, for the relaxed crystal."], "by_quantity": ["birefringence: revPBE+D3, of the electrons alone, at long wavelengths; in size", "refractive index: revPBE+D3, of the electrons alone, at long wavelengths"], "in_general": "Perturbation theory gives the electronic permittivity and, except in most magnets, the Born charges. Where it can't take the ground state's functional, another stands in. Harmonic vibrations give the ions' part. Against measurements, r²SCAN's electronic permittivity was typically 5% off (HSE06's 2%), at worst 31% high or 66% low, and the top frequency 3%. Across 120 crystals, r²SCAN's static permittivity was typically 4% off below 20, and 21% above. Our DFT code gives the electrons' response and force constants. A repeat uses VASP. Our own scripts take slopes where runs give only forces or Berry phases, impose symmetry and sum rules, find the modes, and apply Gonze and Lee's formulas."}, "notes": ["Our DFT code calculated the response to a field and the vibrations at Γ by perturbation theory in revPBE+D3, for the relaxed crystal."], "caution": "Some of these results are doubtful; see the notes after them.", "values": {"electronic_permittivity": 4.47, "static_permittivity": null, "refractive_index": 2.114, "birefringence": 0.076, "lowest_optical_vibration_at_Γ_in_cm⁻¹": 16, "highest_vibration_at_Γ_without_the_longitudinal_shift_in_cm⁻¹": 1060, "highest_vibration_at_Γ_with_the_longitudinal_shift_in_cm⁻¹": 1063}, "structure": {"cell": {"a": 13.132, "b": 6.615, "c": 10.558}, "sites": [["Tl", "4a", 0.1055, 0.2013, 0], ["Tl", "4a", 0.112, 0.7876, 0.2449], ["Ti", "4a", 0.129, 0.4983, 0.5931], ["Ti", "4a", 0.2464, 0.7611, 0.8433], ["P", "4a", 0.0011, 0.3288, 0.3377], ["P", "4a", 0.179, 0.0033, 0.5866], ["O", "4a", 0.0129, 0.545, 0.7136], ["O", "4a", 0.0137, 0.4734, 0.4516], ["O", "4a", 0.0948, 0.8068, 0.8588], ["O", "4a", 0.0988, 0.1989, 0.3193], ["O", "4a", 0.113, 0.1923, 0.6166], ["O", "4a", 0.1146, 0.8144, 0.5537], ["O", "4a", 0.2204, 0.457, 0.4577], ["O", "4a", 0.2203, 0.5495, 0.7126], ["O", "4a", 0.2501, 0.459, 0.2022], ["O", "4a", 0.247, 0.5477, 0.9733]], "relaxed_in": "revPBE+D3", "starting_structure": "a measured one from the Crystallography Open Database"}, "notes_on_the_results": {"notes": ["Electronic permittivity ε∞, with the ions held: 4.31 along a, 4.47 along b and 4.63 along c, with a mean of 4.47. Well below the gap and above the vibrations, the mean gives a refractive index of 2.114, and the birefringence is 0.076.", "Born charges in e, as means over directions, with their range over an element's sites: Tl +1.81 to +1.82, Ti +5.85 to +6.23, P +4.25 to +4.40, O −2.99 to −2.14.", "The static permittivity is too unsure to count as a result. A polar vibration, at 19 cm⁻¹, is too near zero to tell whether the crystal would distort, since for such a vibration a real frequency under 20 cm⁻¹ can't be told from an imaginary one. As calculated, the static permittivity would be 21.1 along a, 27.0 along b and 72.2 along c, with a mean of 40.1. The polar vibrations' mean frequency, weighted by what each adds and taken over inverse squares, is only roughly 34 cm⁻¹.", "Optical vibrations at Γ, without the longitudinal shift, run from 16 to 1060 cm⁻¹, and number 189. The lowest one's kinetic energy is 98% Tl, and the highest one's 64% O and 35% P. With the field that a long polar wave brings, the highest frequency in any direction is 1063 cm⁻¹."], "on_the_method": {"caveats": ["The static permittivity is too unsure to count as a result. A polar vibration, at 19 cm⁻¹, is too near zero to tell whether the crystal would distort, since for such a vibration a real frequency under 20 cm⁻¹ can't be told from an imaginary one.", "D3's coefficients change steeply with this crystal's size, which may have given it a false cell, energy, modulus or magnetic order."]}}, "run_times": {"this_calculation": ["Our DFT code, revPBE+D3 DFPT Γ-point phonons, permittivity and Born charges with their ground state (64 atoms, 16 k-points, 72-point k-mesh for the field's response in a reduced basis): 1.9 h on 16 vCPUs (AMD EPYC)."]}}